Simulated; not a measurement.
{"formula": "LuTa7O19", "space_group": "P-6c2", "property": "lattice thermal conductivity", "of": {"temperature_K": 300}, "method": {"name": "the phonons' Boltzmann equation with three-phonon, four-phonon and isotope scattering, and wave-like tunnelling between branches, on forces from r²SCAN", "program": "The DFT code, phono3py 4.13 and FourPhonon 1.3, with our own scripts for the force constants", "known_error": "In our test of r²SCAN near 300 K on 7 crystals with such strongly damped phonons, it was typically a factor of 1.4 from the measured value, and mostly too low."}, "notes": ["The crystal is taken as perfectly ordered, and any mixing of its elements on one kind of site, as in a solid solution, would usually lower the conductivity, and greatly if their masses differ widely.", "The conductivity is a mean over directions, for the perfect lattice as it is at 0 K, whether or not that survives to this temperature.", "The force constants were fitted to the forces in 26 randomly displaced supercells, with Born charges found by perturbation theory with r²SCAN.", "The strongest bonds set the cubic forces' share, which says little of a loosely held atom.", "The carriers' medians are weighted by the heat that each mode carries, and that of the free path needn't be the product of the other two. These medians follow whichever modes still carry the heat, so more scattering can raise them.", "Branches are counted from the lowest at each wavevector.", "The phonons' mesh has 75 wavevectors, and a listed mode's share of the heat is that of all its equivalent wavevectors together. The modes nearest Γ also stand for the longer waves that the mesh misses, so their shares, and those of the lowest frequencies, depend on the mesh. The four-phonon rates are sampled at random, so the lifetime and share of a mode that is scattered mostly that way can be far off.", "Tunnelling between branches is in the conductivity, and is left out of the shares of the heat and of the medians.", "An element's sites are numbered in the order in which the structure lists them.", "Wavevectors q are in the reciprocal axes of the conventional cell.", "The values leave out spin–orbit coupling.", "The remaining notes are on the crystal's structure and ground state.", "In a wide-gap oxide of Ti, V, Nb, Ta, Mo or W, the gap in r²SCAN is typically 0 to 15% below the measured edge of absorption, by our tests.", "With spin–orbit coupling a gap in r²SCAN is usually too narrow, so it needn't be nearer the real one than the gap without."], "caution": "Some of these results are doubtful; see the notes after them.", "values": {"conductivity_W_per_m_K": 1.8, "conductivity_by_axis_W_per_m_K": {"a": 1.3, "b": 1.3, "c": 2.6}, "isotopically_pure_conductivity_W_per_m_K": 1.8, "conductivity_in_100_nm_grains_W_per_m_K": 1.6, "conductivity_by_axis_within_one_100_nm_grain_W_per_m_K": {"a": 1.3, "b": 1.3, "c": 2.2}, "frequency_below_which_heat_is_carried_in_100_nm_grains_cm-1": {"50%": 91, "90%": 338}, "percent_of_heat_by_the_lowest_three_branches_in_100_nm_grains": 27, "lattice_thermal_diffusivity_mm2_per_s": 0.7, "isochoric_heat_capacity_MJ_per_m3_K": 2.53, "heat_carriers": {"median_free_path_nm": 3.9, "median_speed_km_per_s": 2.5, "median_lifetime_ps": 1.8, "percent_of_heat_capacity_that_carries_half_the_heat": 1.3}, "frequency_below_which_heat_is_carried_cm-1": {"50%": 72, "90%": 301}, "percent_of_heat_by_frequency_cm-1": {"0 to 50": 44, "50 to 100": 19, "100 to 150": 16, "150 to 200": 5, "200 to 250": 3, "250 to 300": 2, "300 to 350": 2, "350 to 400": 1, "400 to 450": 1, "450 to 500": 1, "over 500": 4}, "percent_of_heat_by_branch": {"1": 18, "2": 16, "3": 4, "4": 3, "5": 3, "6": 0, "7 to 162": 55}, "modes_that_carry_the_most_heat": [{"branch": 2, "at": "q = (0, 0, 1/3)", "equivalent_wavevectors": 2, "frequency_cm-1": 16, "speed_km_per_s": 2.8, "lifetime_ps": 90, "percent_of_heat": 10.1}, {"branch": 1, "at": "q = (0, 0, 1/3)", "equivalent_wavevectors": 2, "frequency_cm-1": 16, "speed_km_per_s": 2.8, "lifetime_ps": 90, "percent_of_heat": 10.1}, {"branch": 1, "at": "q = (1/5, 0, 1/3)", "equivalent_wavevectors": 12, "frequency_cm-1": 37, "speed_km_per_s": 2.9, "lifetime_ps": 3.1, "percent_of_heat": 5.2}, {"branch": 2, "at": "q = (1/5, 0, 0)", "equivalent_wavevectors": 6, "frequency_cm-1": 34, "speed_km_per_s": 3.2, "lifetime_ps": 2.8, "percent_of_heat": 3.3}, {"branch": 5, "at": "q = (0, 0, 1/3)", "equivalent_wavevectors": 2, "frequency_cm-1": 35, "speed_km_per_s": 5.6, "lifetime_ps": 6.4, "percent_of_heat": 2.8}, {"branch": 3, "at": "q = (0, 0, 1/3)", "equivalent_wavevectors": 2, "frequency_cm-1": 31, "speed_km_per_s": 2.5, "lifetime_ps": 23, "percent_of_heat": 2.7}, {"branch": 4, "at": "q = (0, 0, 1/3)", "equivalent_wavevectors": 2, "frequency_cm-1": 31, "speed_km_per_s": 2.5, "lifetime_ps": 23, "percent_of_heat": 2.7}, {"branch": 1, "at": "q = (1/5, 0, 0)", "equivalent_wavevectors": 6, "frequency_cm-1": 34, "speed_km_per_s": 2.2, "lifetime_ps": 4.3, "percent_of_heat": 2.4}], "heat_capacity_weighted_anharmonic_linewidth_percent_of_frequency": 5.2, "cubic_forces_at_classical_thermal_displacements_percent_of_harmonic": 12, "four_phonon_percent_of_heat_carrying_phonons_scattering": 17, "tunnelling_percent_of_conductivity": 45}, "structure": {"cell": {"a": 6.202, "c": 19.881}, "sites": [["Lu", "2a", 0, 0, 0], ["Ta", "2c", "1/3", "2/3", 0], ["Ta", "12l", 0.0268, 0.333, 0.1556], ["O", "4g", 0, 0, 0.1314], ["O", "4h", "1/3", "2/3", 0.1654], ["O", "6k", 0.0457, 0.2909, 0.25], ["O", "12l", 0.0963, 0.3742, 0.0554], ["O", "12l", 0.4206, 0.0869, 0.6531]], "relaxed_in": "r²SCAN", "starting_structure": "a calculated one from the Materials Project"}, "ground_state": {"method": "r²SCAN", "program": "dft", "energy_above_hull_meV_per_atom": 5, "magnetic_order": "none"}, "notes_on_the_results": {"notes": ["The conductivity would be 21% higher without four-phonon scattering, and unchanged in the relaxation-time approximation.", "The grains' walls are taken to scatter every phonon. The conductivity in grains includes 0.80 W/(m K) of tunnelling, which was calculated again with the walls' scattering added to the modes' widths. The values by axis within one grain include tunnelling.", "Tunnelling isn't calculated again for the mean values without four-phonon scattering and with one isotope of each element, but is held at 0.80 W/(m K).", "By the fitted force constants, the lowest optical mode at Γ is 41 cm⁻¹, moving the atoms mostly perpendicular to c, with 78% of its kinetic energy on Ta (66% on Ta2 and 12% on Ta1), 11% on Lu and 11% on O; and the lowest mode of the waves that double the cell, at A, is 24 cm⁻¹, moving the atoms mostly perpendicular to c, with 75% of its kinetic energy on Ta (65% on Ta2) and 16% on O. Under 40 cm⁻¹ the fit can be off by tens of cm⁻¹, and can hide a weak instability. A mode can be low because its atoms are heavy, so these shares needn't show which atom is held most loosely.", "At 300 K its phonons are strongly damped. Heat then also shifts their frequencies, which is left out, and can change the value by a third or more.", "A separate calculation of its harmonic spectrum, by frozen waves, found no imaginary mode at its own wavevectors.", "The remaining notes are on the crystal's structure and ground state.", "The ground state's band edges weren't searched for again with spin–orbit coupling, so its gap with that may be too wide."]}, "run_times": {"this_property": ["Drawing of randomly displaced supercells: 4 s on 4 vCPUs (Intel Xeon).", "r²SCAN single point, 14 runs: from 68 s to 5.5 min (both of those: 216 atoms, 2 k-points) on 4 vCPUs, summing to 36 min.", "r²SCAN single point, 15 runs: from 37 s (216 atoms, 2 k-points) to 2.7 min (270 atoms, 3 k-points) on 16 vCPUs (AMD EPYC), summing to 16 min.", "r²SCAN single point (162 atoms, 4 k-points): 3 s on one H100 GPU.", "r²SCAN DFPT permittivity and Born charges with their ground state (54 atoms, 32 k-points, further k-points of its own for the field's response): 4.3 min on 4 vCPUs (Intel Xeon Platinum 8488C).", "phono3py and FourPhonon, phonon Boltzmann transport with three-phonon scattering and randomly sampled four-phonon processes, after a fit of force constants to given forces (54 atoms, 75 three-phonon q-points): 15 min on 16 vCPUs (AMD EPYC).", "Together these used 11 vCPU-hours and 3 s of an H100."]}}